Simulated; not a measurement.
{"formula": "TiPt2.25Ir0.75", "space_group": "Pm-3m", "property": "random alloy", "of": {"alloy": "Ti(Pt1-xIrx)3", "x": 0.25}, "method": {"name": "r²SCAN on a special quasirandom cell of 64 atoms, at 0 K and without the entropy of mixing", "program": "The DFT code, and icet 4.0 for the arrangement", "known_error": "We have no test on such alloys, and in our tests on eight alloys of two metals, the mixing energy missed the measured or fitted one by 17 meV per atom on average, and by 48 in Cu–Au."}, "notes": ["Neither end member was found to have moments, and the cell was calculated without spin.", "The distances are means over each shared site's 12 nearest atoms.", "The formation energy is relative to ω-Ti (lower in r²SCAN than its usual form), fcc Pt and fcc Ir.", "Our list of phases has no other structure of this formula, so none was compared."], "values": {"mixing_energy_meV_per_atom": -5.6, "interaction_parameter_eV_per_shared_site": -0.04, "formation_energy_eV_per_atom": -0.888, "density_g_per_cm3": 17.67, "volume_Å3_per_atom": 14.82, "volume_above_vegards_law_percent": -0.3, "mean_nearest_neighbour_distances_Å": {"Ti–Pt": 2.77, "Ti–Ir": 2.73, "Pt–Pt": 2.76, "Pt–Ir": 2.75, "Ir–Ir": 2.74}}, "structure": {"cell": {"a": 3.899}, "sites": [["Ti", "1a", 0, 0, 0], [{"Pt": 0.75, "Ir": 0.25}, "3c", 0, 0.5, 0.5]], "relaxed_in": "r²SCAN", "starting_structure": "one between the relaxed TiPt3 and TiIr3, both begun in the structure of TiPt3, which is a measured one from the Crystallography Open Database"}, "ground_state": {"method": "r²SCAN", "program": "dft", "energy_above_hull_meV_per_atom": 2}, "notes_on_the_results": {"notes": ["Among measured and predicted phases the hull is of TiPt3 (P-3m1) and Ti2Ir5Pt (Pbam), and lies 8 meV per atom below the end members in this structure, from which the mixing energy is taken.", "The mixing energy takes the end members on the cell's own k-points, and would be −5.7 meV per atom with them on their usual meshes. In our tests on small cells of metals, the k-points left errors of up to 4 meV per atom in the mixing energy.", "The structure is the supercell's average, in TiPt3's symmetry, and the atoms lie up to 0.09 Å from its sites. A learned potential took the relaxation's first steps, and DFT finished it."]}, "run_times": {"this_property": ["r²SCAN single point, 16 runs: from 4 s (4 atoms, 9×9×9 k-mesh, light settings) to 12 s (8 atoms, 432 k-points, spin-polarised, light settings) on 4 vCPUs (AMD EPYC), summing to 94 s.", "r²SCAN single point (64 atoms, 5×5×5 k-mesh): 4.8 min on 16 vCPUs (AMD EPYC).", "r²SCAN relaxation, 4 runs (4 atoms): from 5 s (686 k-points, 4 steps) to 12 s (3,456 k-points, 4 steps) on 4 vCPUs (AMD EPYC), summing to 32 s.", "r²SCAN relaxation (64 atoms, 48 k-points, 4 steps): 4.5 min on 16 vCPUs (AMD EPYC).", "r²SCAN single point with band energies, 2 runs (4 atoms, 686 k-points, bands at 140 k-points): 6 s each on 4 vCPUs (AMD EPYC).", "r²SCAN single point with density of states (4 atoms, 2,916 k-points): 7 s on 4 vCPUs (AMD EPYC).", "r²SCAN+SOC single point with density of states (4 atoms, 2,916 k-points): 6 s on 16 vCPUs (AMD EPYC).", "The learned potential PET-MAD, first guess at the structure, which DFT may not use (4 atoms): 12 s on 4 vCPUs (AMD EPYC).", "The learned potential PET-MAD, relaxations of the shaken end members, with the choice of their supercell (64 atoms): 43 s on 4 vCPUs (AMD EPYC).", "icet and the learned potential PET-MAD, search for a special quasirandom structure, and its relaxation to start DFT from (64 atoms): 38 s on 4 vCPUs (AMD EPYC).", "Together these used 2.8 vCPU-hours.", "Of these, the runs added for a random alloy's supercell (methods run: r²SCAN, a learned potential) used 2.8 vCPU-hours.", "A calculation may also rest on runs that weren't added for it.", "Its runs, timed or not, include those on its pure end members."]}}